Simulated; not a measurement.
{"formula": "C14H15ClN2O", "space_group": "P-1", "property": "Bader charges", "method": {"name": "r²SCAN+rVV10, with Bader's analysis of the density", "program": "our DFT code", "known_error": "In our tests on over 100 crystals, our DFT code's and VASP's mean charges of an element differed by 0.01 e in the median, and by about 0.3 e at most, in perchlorates, where our DFT code's match a calculation with all the electrons."}, "notes": ["Sites are numbered by element in the order of the structure's list, and are given only where an element's atoms differ by 0.05 e or more.", "A Bader charge is not an oxidation state: in a salt it's usually smaller, and in an alloy it also counts how the atoms share the space.", "Our own script averages the atoms' charges, and gives any maximum of the density on a bond between two like atoms of a non-metal or metalloid to those atoms.", "The remaining notes are on the crystal's structure and ground state.", "In a crystal of molecules, the gap in r²SCAN+rVV10 was typically 35 to 45% narrower than by G₀W₀ in our tests."], "values": {"mean_charges_e": {"C": 0.14, "H": 0.18, "O": -1.19, "N": -1.34, "Cl": -0.76}, "charges_of_unlike_sites_e": {"C1": -0.03, "C2": -0.04, "C3": -0.03, "C4": -0.02, "C5": 0.02, "C6": 0.48, "C7": 0.63, "C8": 0.01, "C9": 0.46, "C10": -0.03, "C11": -0.01, "C12": -0.01, "C13": -0.02, "C14": 0.5, "H1": 0.06, "H2": 0.08, "H3": 0.09, "H4": 0.07, "H5": 0.49, "H6": 0.5, "H7": 0.5, "H8": 0.08, "H9": 0.09, "H10": 0.02, "H11": 0.05, "H12": 0.01, "H13": 0.06, "H14": 0.02, "H15": 0.6, "N1": -1.31, "N2": -1.38}, "mean_basin_volumes_Å3": {"C": 9.9, "H": 5.3, "O": 17.0, "N": 14.7, "Cl": 35.1}}, "structure": {"cell": {"a": 6.884, "b": 9.639, "c": 10.243, "alpha": 97.98, "beta": 100.22, "gamma": 112.97}, "sites": [["C", "2i", 0.0434, 0.1996, 0.0772], ["C", "2i", 0.087, 0.3465, 0.0507], ["C", "2i", 0.0809, 0.1827, 0.2091], ["C", "2i", 0.157, 0.4735, 0.1559], ["C", "2i", 0.1559, 0.3112, 0.3199], ["C", "2i", 0.1858, 0.4564, 0.2911], ["C", "2i", 0.2004, 0.3002, 0.4597], ["C", "2i", 0.2568, 0.4354, 0.5646], ["C", "2i", 0.2764, 0.5754, 0.5269], ["C", "2i", 0.2956, 0.4359, 0.7046], ["C", "2i", 0.333, 0.7102, 0.6265], ["C", "2i", 0.3524, 0.5685, 0.8013], ["C", "2i", 0.3719, 0.7063, 0.7618], ["C", "2i", 0.4115, 0.1382, 0.8805], ["H", "2i", -0.0197, 0.1009, -0.0083], ["H", "2i", 0.0639, 0.357, 0.9457], ["H", "2i", 0.0509, 0.0692, 0.228], ["H", "2i", 0.1907, 0.588, 0.1386], ["H", "2i", 0.1713, 0.0774, 0.4188], ["H", "2i", 0.2309, 0.1608, 0.589], ["H", "2i", 0.2467, 0.6823, 0.3684], ["H", "2i", 0.2801, 0.3304, 0.7364], ["H", "2i", 0.3472, 0.8156, 0.5945], ["H", "2i", 0.3291, 0.2089, 0.9119], ["H", "2i", 0.3833, 0.5669, 0.9084], ["H", "2i", 0.3557, 0.0352, 0.9227], ["H", "2i", 0.4174, 0.811, 0.8382], ["H", "2i", 0.4123, 0.7962, 0.0766], ["H", "2i", 0.488, 0.0914, 0.7113], ["O", "2i", 0.3594, 0.0976, 0.7361], ["N", "2i", 0.1915, 0.1698, 0.4908], ["N", "2i", 0.2442, 0.5817, 0.3936], ["Cl", "2i", 0.1995, 0.8717, 0.3024]], "relaxed_in": "r²SCAN+rVV10", "starting_structure": "a measured one from the Crystallography Open Database"}, "ground_state": {"method": "r²SCAN+rVV10", "program": "our DFT code", "energy_above_hull_meV_per_atom": 148, "magnetic_order": "none"}, "notes_on_the_results": {"notes": ["The remaining notes are on the crystal's structure and ground state.", "Its volume ends 8% smaller than in the measured structure from which it began. The calculation leaves out thermal and zero-point expansion."]}, "run_times": {"this_property": ["Our DFT code, r²SCAN+rVV10 single point with Bader charges (66 atoms, 72 k-points): 48 s on 16 vCPUs (Intel Xeon)."]}}